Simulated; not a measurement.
{"formula": "NiSnF6·6H2O", "space_group": "R-3", "property": "orbital make-up of the electronic states", "method": {"name": "r²SCAN+U+rVV10 (U = 2.4 eV on Ni), with Löwdin's projections of the states", "program": "our DFT code", "known_error": "In our tests on eleven compounds of Cr to Ni, VASP's U, which acts on other orbitals than our DFT code's, gave the d states 1 to 9 points more of the valence edge, in one made the lowest empty state another band's, and moved the d states' centre up by up to 0.4 eV and the anion's p down by up to 0.6 in the five where those were compared, while another choice of orbitals often changes a share by 10 to 60% of itself."}, "notes": ["Our DFT code projects the states on free atoms' orbitals, made orthogonal by Löwdin's method, and our own script averages over energy, so counts and shares are approximate.", "A shell's centre is the mean energy of the middle 80% of its filled states, over all its element's atoms, and its marks are the means around their 10% and 90% points. Its count includes its share of the bonds, so a formally empty shell has one too.", "What a shell has below the lowest energy that is counted, as in the 2s bands of N, O and F, is left out, so its count can be short.", "Energies are from the valence-band top, and states are counted down to −12 eV, or −17 for Sn 5s. A shell may have gaps between its marks, so its centre is a mean and needn't be a level. Weight in a distant band can pull a mark far out, and the centre too.", "The U lowers the filled states of the shell that it acts on and raises the empty ones, so these figures depend on its size.", "The shares of the highest filled and the lowest empty state are means over any states that are degenerate with them. Those within 0.3 eV can differ, since a flatter band nearby can outweigh that state.", "The rest of the states lies in shells that aren't named, such as most elements' outer s, or in no orbital, as between the atoms. Most metals' empty p shells aren't projected on, so their neighbours' counts and shares take in part of that weight.", "These states are calculated without spin–orbit coupling, which would split Sn 5p.", "The remaining notes are on the crystal's structure and ground state.", "In our tests on oxides of divalent Mn or Ni, the gap in r²SCAN with a U was mostly too narrow, by up to 1.8 eV.", "r²SCAN+U+rVV10 can choose the wrong magnetic order, or give one to a crystal that really has none."], "caution": "The crystal's structure or ground state is in some doubt; see the notes after the results.", "values": {"filled_shells": {"Ni 3d": {"electrons_per_atom": 8.2, "centre_eV": -1.46, "lower_mark_eV": -4.6, "upper_mark_eV": -0.2}, "Sn 5s": {"electrons_per_atom": 0.5, "centre_eV": -7.36, "lower_mark_eV": -7.9, "upper_mark_eV": -6.6}, "Sn 5p": {"electrons_per_atom": 0.7, "centre_eV": -4.9, "lower_mark_eV": -5.6, "upper_mark_eV": -3.7}, "O 2p": {"electrons_per_atom": 5.1, "centre_eV": -3.83, "lower_mark_eV": -7.4, "upper_mark_eV": -0.9}, "H 1s": {"electrons_per_atom": 0.3, "centre_eV": -7.0, "lower_mark_eV": -7.6, "upper_mark_eV": -4.3}, "F 2p": {"electrons_per_atom": 5.6, "centre_eV": -3.47, "lower_mark_eV": -5.6, "upper_mark_eV": -2.6}}, "shares_within_0.3_eV_of_the_valence_band_top_percent": {"Ni 3d": 52, "O 2p": 44, "F 2p": 1, "H 1s": 1, "the rest": 2}, "shares_within_0.3_eV_of_the_conduction_band_bottom_percent": {"Sn 5s": 39, "H 1s": 24, "F 2p": 14, "O 2p": 2, "Sn 5p": 1, "the rest": 20}, "shares_of_the_highest_filled_state_percent": {"O 2p": 63, "Ni 3d": 33, "F 2p": 1, "the rest": 3}, "shares_of_the_lowest_empty_state_percent": {"Sn 5s": 36, "H 1s": 27, "F 2p": 12, "O 2p": 1, "the rest": 23}, "other_spins_edge_below_the_valence_band_top_eV": 0.18, "other_spins_edge_above_the_conduction_band_bottom_eV": 0.01, "top_and_bottom_have_opposite_spins": false}, "structure": {"cell": {"a": 9.608, "c": 9.85}, "sites": [["Ni", "3a", 0, 0, 0], ["Sn", "3b", 0, 0, 0.5], ["O", "18f", 0.0113, 0.1828, 0.8854], ["H", "18f", 0.038, 0.1938, 0.7893], ["H", "18f", 0.0527, 0.5898, 0.7676], ["F", "18f", 0.082, 0.1927, 0.6157]], "relaxed_in": "r²SCAN+U+rVV10 (U = 2.4 eV on Ni)", "starting_structure": "a calculated one from the Open Quantum Materials Database"}, "ground_state": {"method": "r²SCAN+U+rVV10", "program": "our DFT code", "energy_above_hull_meV_per_atom": 0, "magnetic_order": "ferromagnetic", "kind_of_order_is_decided_in_this_method": false}, "notes_on_the_results": {"notes": ["The remaining notes are on the crystal's structure and ground state.", "The magnetic order is undecided, since the lowest states are too close to rank with confidence."]}, "run_times": {"this_property": ["Our DFT code, r²SCAN+U+rVV10 single point with density of states (26 atoms, 4×4×4 k-mesh, 9×9×9 k-mesh for the density of states, spin-polarised): 37 s on 16 vCPUs (AMD EPYC)."]}}